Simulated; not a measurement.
{"formula": "K3BiF6", "space_group": "P2_1/c", "property": "orbital make-up of the electronic states", "method": {"name": "r²SCAN, with Löwdin's projections of the states", "program": "our DFT code", "known_error": "In our tests on 61 crystals, our DFT code and VASP agreed within 0.05 eV on a centre and 1 point on a share nine times in ten, but another choice of orbitals often changes a share by 10 to 60% of itself, and typically moves a centre by 0.1 eV, or by 0.3 for an early metal's d and 0.7 for a metal's p."}, "notes": ["Our DFT code projects the states on free atoms' orbitals, made orthogonal by Löwdin's method, and our own script averages over energy, so counts and shares are approximate.", "A shell's centre is the mean energy of the middle 80% of its filled states, over all its element's atoms, and its marks are the means around their 10% and 90% points. Its count includes its share of the bonds, so a formally empty shell has one too.", "What a shell has below the lowest energy that is counted, as in the 2s bands of N, O and F, is left out, so its count can be short.", "Energies are from the valence-band top, and states are counted down to −12 eV, or −17 for K 3p and Bi 6s. A shell may have gaps between its marks, so its centre is a mean and needn't be a level. Weight in a distant band can pull a mark far out, and the centre too.", "The shares of the highest filled and the lowest empty state are means over any states that are degenerate with them. Those within 0.3 eV can differ, since a flatter band nearby can outweigh that state.", "The rest of the states lies in shells that aren't named, such as most elements' outer s, or in no orbital, as between the atoms. Most metals' empty p shells aren't projected on, so their neighbours' counts and shares take in part of that weight.", "These states are calculated without spin–orbit coupling, which would split Bi 6p.", "The remaining notes are on the crystal's structure and ground state.", "Without spin–orbit coupling, the gap in r²SCAN of a compound of Pb, Bi or Po can be far wider than the real one, as it is in PbTe and Bi₂Te₃.", "With spin–orbit coupling a gap in r²SCAN is usually too narrow, so it needn't be nearer the real one than the gap without."], "values": {"filled_shells": {"K 3p": {"electrons_per_atom": 6.0, "centre_eV": -11.06, "lower_mark_eV": -11.2, "upper_mark_eV": -10.8}, "Bi 6s": {"electrons_per_atom": 1.8, "centre_eV": -7.07, "lower_mark_eV": -8.8, "upper_mark_eV": -0.1}, "Bi 6p": {"electrons_per_atom": 1.0, "centre_eV": -3.77, "lower_mark_eV": -3.9, "upper_mark_eV": -3.6}, "F 2p": {"electrons_per_atom": 5.7, "centre_eV": -2.45, "lower_mark_eV": -3.7, "upper_mark_eV": -1.8}}, "shares_within_0.3_eV_of_the_valence_band_top_percent": {"F 2p": 73, "Bi 6s": 24, "the rest": 4}, "shares_within_0.3_eV_of_the_conduction_band_bottom_percent": {"Bi 6p": 56, "F 2p": 14, "Bi 6s": 1, "the rest": 30}, "shares_of_the_highest_filled_state_percent": {"F 2p": 73, "Bi 6s": 23, "the rest": 3}, "shares_of_the_lowest_empty_state_percent": {"Bi 6p": 50, "F 2p": 13, "the rest": 37}}, "structure": {"cell": {"a": 6.375, "b": 6.667, "c": 10.912, "beta": 123.91}, "sites": [["K", "2a", 0, 0, 0], ["K", "4e", 0.2194, 0.058, 0.7414], ["Bi", "2d", 0.5, 0, 0.5], ["F", "4e", 0.1588, 0.1817, 0.4454], ["F", "4e", 0.2418, 0.727, 0.4183], ["F", "4e", 0.3993, 0.0701, 0.2696]], "relaxed_in": "r²SCAN", "starting_structure": "a calculated one from the Alexandria database"}, "ground_state": {"method": "r²SCAN", "program": "our DFT code", "energy_above_hull_meV_per_atom": 18, "magnetic_order": "none"}, "notes_on_the_results": {"notes": ["The highest energy at which K 3p holds most of the states is −10.74 eV, and the next band begins 1.90 eV above that."]}, "run_times": {"this_property": ["Our DFT code, r²SCAN single point with density of states (20 atoms, 48 k-points, 486-point k-mesh for the density of states): 69 s on 16 vCPUs (Intel Xeon)."]}}